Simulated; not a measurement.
{"formula": "NaLiGe4O9", "space_group": "Pca2_1", "property": "Bader charges", "method": {"name": "r²SCAN, with Bader's analysis of the density", "program": "our DFT code", "known_error": "In our tests on over 100 crystals, our DFT code's and VASP's mean charges of an element differed by 0.01 e in the median, and by about 0.3 e at most, in perchlorates, where our DFT code's match a calculation with all the electrons."}, "notes": ["Sites are numbered by element in the order of the structure's list, and are given only where an element's atoms differ by 0.05 e or more.", "A Bader charge is not an oxidation state: in a salt it's usually smaller, and in an alloy it also counts how the atoms share the space.", "Our own script averages the atoms' charges, and gives any maximum of the density on a bond between two like atoms of a non-metal or metalloid to those atoms.", "The remaining notes are on the crystal's structure and ground state.", "The gap in r²SCAN is typically 20 to 30% too narrow, by our tests."], "values": {"mean_charges_e": {"Na": 0.9, "Li": 0.9, "Ge": 2.52, "O": -1.32}, "charges_of_unlike_sites_e": {"Ge1": 2.49, "Ge2": 2.51, "Ge3": 2.6, "Ge4": 2.5}, "mean_basin_volumes_Å3": {"Na": 9.4, "Li": 2.8, "Ge": 7.1, "O": 14.8}}, "structure": {"cell": {"a": 15.944, "b": 4.678, "c": 9.342}, "sites": [["Na", "4a", 0.0457, 0.0258, 0], ["Li", "4a", 0.2368, 0.9628, 0.2145], ["Ge", "4a", 0.098, 0.5094, 0.2717], ["Ge", "4a", 0.0953, 0.4928, 0.6891], ["Ge", "4a", 0.155, 0.9986, 0.48], ["Ge", "4a", 0.2063, 0.5004, 0.9787], ["O", "4a", -0.0035, 0.6583, 0.7175], ["O", "4a", 0.0712, 0.772, 0.395], ["O", "4a", 0.0729, 0.2234, 0.5662], ["O", "4a", 0.1309, 0.3551, 0.8572], ["O", "4a", 0.1429, 0.6718, 0.1141], ["O", "4a", 0.163, 0.2254, 0.3159], ["O", "4a", 0.1638, 0.7654, 0.642], ["O", "4a", 0.2377, 0.7652, 0.3915], ["O", "4a", 0.2416, 0.222, 0.5632]], "relaxed_in": "r²SCAN", "starting_structure": "a measured one from the Crystallography Open Database"}, "ground_state": {"method": "r²SCAN", "program": "our DFT code", "energy_above_hull_meV_per_atom": 0, "magnetic_order": "none"}, "run_times": {"this_property": ["Our DFT code, r²SCAN single point with Bader charges (60 atoms, 60 k-points): 1.7 min on 16 vCPUs (Intel Xeon)."]}}